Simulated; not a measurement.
{"formula": "(NO2)TaF6", "space_group": "Cmmm", "property": "spin–orbit splittings at the band edges", "method": {"name": "r²SCAN with spin–orbit coupling", "program": "dft", "known_error": "In our tests on 11 semiconductors with no atom heavier than tellurium, r²SCAN's split-off energies were typically 5% under the measured ones (in Carrier and Wei, arXiv:cond-mat/0403409), while its gaps are usually too narrow, and its spin splittings have had only one test against measurement (Sakano et al., arXiv:1205.3005)."}, "notes": ["The bands, and so the gap, were made self-consistent with spin–orbit coupling, with no atom moved.", "The crystal has an inversion, which with time reversal keeps every level twofold, so no band's spins are split.", "Coordinates of k are in the reciprocal axes of the conventional cell.", "The remaining notes are on the crystal's structure and ground state.", "In a wide-gap oxide of Ti, V, Nb, Ta, Mo or W, the gap in r²SCAN+rVV10 is typically 0 to 15% below the measured edge of absorption, by our tests."], "values": {"r²SCAN_gap_without_the_coupling_eV": 4.33, "r²SCAN_gap_with_the_coupling_eV": 4.33, "valence_top_at": "near k = (0, 0.25, 0.5)", "conduction_bottom_at": "zone-boundary point k = (0, 1, 0.5)", "valence_spin_splitting_meV": 0, "valence_spin_splitting_coefficient_α_eV_Å": 0, "conduction_spin_splitting_meV": 0, "conduction_spin_splitting_coefficient_α_eV_Å": 0}, "structure": {"cell": {"a": 6.783, "b": 6.893, "c": 5.568}, "sites": [["Ta", "2a", 0, 0, 0], ["N", "2c", 0.5, 0, 0.5], ["O", "4j", 0, 0.3384, 0.5], ["F", "4i", 0, 0.2753, 0], ["F", "8o", 0.1959, 0, 0.2462]], "relaxed_in": "r²SCAN+rVV10", "starting_structure": "a calculated one, made by putting other elements into a structure from the Materials Project or the Crystallography Open Database and relaxing it with the learned potential PET-OMat"}, "ground_state": {"method": "r²SCAN+rVV10", "program": "dft", "energy_above_hull_meV_per_atom": 0, "magnetic_order": "none"}, "notes_on_the_results": {"notes": ["Without the coupling, neither edge is a threefold level that lies clear of the other bands, so no split-off energy is given."]}, "run_times": {"this_property": ["r²SCAN single point, 2 runs (10 atoms): 9 s (64 k-points) and 11 s (288 k-points) on 4 vCPUs (Intel Xeon).", "r²SCAN single point with band energies, 2 runs (10 atoms, 64 k-points): 8 s (bands at 28 k-points) and 11 s (bands at 91 k-points) on 4 vCPUs (Intel Xeon).", "r²SCAN+SOC single point with band energies (10 atoms, 64 k-points, with a search for the band edges over many further k-points): 13 s on 16 vCPUs (Intel Xeon).", "Together these used 6.1 vCPU-minutes."]}}